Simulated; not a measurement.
{"title": "Diffusion of Rh through TaSi₂, by Si vacancies", "series": ["Guests in TaSi₂, on the Si site", "Rh in silicides, on a non-metal's site"], "method": "Plane-wave PAW DFT in our DFT code, in a neutral periodic cell of the ideal crystal, of fixed size, at 0 K, with no zero-point energy or spin–orbit coupling. The learned potential PET-OMat-S 1.0 proposed starting structures, and gives none of the values. r²SCAN relaxed them with quicker settings: a 2×2×2 k-mesh, a smearing of 0.2 eV, coarser grids, larger cores for a host's late metals, and plane waves that fade out around 390 eV. r²SCAN's energies are single points at those structures, on a 5×5×5 mesh (interpolated from a coarser one) with that cutoff at 450 eV and a search for lower electronic and magnetic states, and are extrapolated from a smearing of 0.1 eV to none. PBEsol, RPBE and optB86b-vdW gave single points on the coarse mesh, with spin only where r²SCAN has moments and with those structures stretched to each one's own lattice, and take r²SCAN's correction for the mesh. Tantalum has 13 valence electrons.", "search": "The potential found 33 forms and tried 89 paths between them. r²SCAN then made 20 relaxations, screened the saddles that could matter by single points, and made 12 climbing-image elastic bands, from bent starts. No saddle's vibrations were calculated. The search allows one vacancy, within 5.5 Å of the guest, and at most one host atom on a wrong site, so it leaves out clusters of vacancies. This is diffusion through the perfect lattice, while in a real film grain boundaries are often much faster.", "definitions": "The migration barrier is the highest saddle of the lowest path found on which the guest can travel without end, over the defect's lowest form. The pair has to travel as a whole, so the vacancy must also get round the guest, or leave it and come back. A binding energy is positive where the two attract. The activation energies are the highest saddle over the lone guest on its site, with and without the cost of making the vacancy, and hold at low temperature while few guests are paired. But where a vacancy costs less than the binding energy, most guests on these sites are paired in equilibrium, so the one with equilibrium vacancies counts from the pair, and equals the migration barrier. Clusters aren't allowed for. A guest that prefers another sort of site has to pay that difference too. A removed host atom goes to a reservoir at either of two limits. Each is where the host meets that pure element (body-centred cubic Ta; diamond-cubic Si) or, if that comes first, where the other element's vacancies cost nothing. Each method has its own limits, which are named as in r²SCAN. These are outer bounds, which ignore antisites, the host's other compounds and any that the guest would form. A relaxation volume is by how much the defect would swell the crystal at a fixed shape (which the bulk modulus also assumes), and directions are on the conventional cell's three axes.", "known_errors": "Against measurements, the main method's activation energies with equilibrium vacancies, taken at a pure element's chemical potential or midway between the two and not at these records' narrower limits, were 51% off on average (2.25 eV, and at worst 101% too high, for Mo in MoSi₂) for 10 cases in TiC, ZrC, NbC, NiAl, MoSi₂, TiSi₂, CoSi₂ and TiN, and 9 were too high. That misses our mark for the values. The other functionals erred alike. The cell's size and the search's limits explain a part. The rest, which wasn't tested, is probably that real samples are off stoichiometry, and diffuse by clusters of defects or along boundaries. So diffusion in a real film may be many decades faster. The barrier wasn't checked apart from the other terms. In tests, a final mesh 1.6 times as dense moved 9 barriers by 0.01 eV on average (0.4% of their size, and 0.03 eV at most), and 21 vacancies' formation energies by 0.03 eV on average (1.4% of their size, and 0.13 eV at most). Cells of twice the size moved 14 barriers by 0.09 eV on average (3.0% of their size, and 0.39 eV at most), and 12 vacancies' formation energies by 0.07 eV on average (2.3% of their size, and 0.29 eV at most). VASP in our DFT code's place moved 7 barriers by 0.01 eV on average (0.3% of their size, and 0.02 eV at most), and 4 vacancies' formation energies by 0.01 eV on average (0.3% of their size, and 0.02 eV at most). The search can miss a lower path or form. Of 53 routes that a test searched again, twice as hard and with other potentials, 4 ended with a saddle or a resting form over 0.1 eV lower, and 2 with one that much higher, by up to 23% of the barrier. Binding energies are less sure in proportion. The denser mesh moved 7 of them by 0.03 eV on average (9% of their size, and 0.06 eV at most), and the larger cells moved 10 by 0.04 eV (10%, and 0.14 eV at most).", "host": {"name": "TaSi₂", "structure": "CrSi₂ type", "space_group": "P6_222 (180)", "r²SCAN lattice constants, Å": [4.777, 4.777, 6.556], "r²SCAN bulk modulus, GPa": 196, "supercell": "162 sites, at least 13.11 Å from their images", "formation energy, eV per atom": {"r²SCAN": -0.46, "PBEsol": -0.58, "RPBE": -0.44, "optB86b-vdW": -0.45}, "r²SCAN mean Bader charges, e": {"Ta": 0.94, "Si": -0.47}, "r²SCAN chemical potentials, in eV from the pure elements'": {"Ta-rich": {"Ta": 0.0, "Si": -0.69}, "Si-rich": {"Ta": -1.38, "Si": 0.0}}}, "values": {"migration barrier, eV": {"r²SCAN": 1.12, "PBEsol": 0.94, "RPBE": 0.88, "optB86b-vdW": 0.84}, "vacancy's formation energy, eV": {"against pure Si": {"r²SCAN": 1.99, "PBEsol": 2.32, "RPBE": 1.81, "optB86b-vdW": 1.97}, "Ta-rich": {"r²SCAN": 1.3, "PBEsol": 1.44, "RPBE": 1.15, "optB86b-vdW": 1.29}, "Si-rich": {"r²SCAN": 1.99, "PBEsol": 2.32, "RPBE": 1.81, "optB86b-vdW": 1.97}}, "activation energy with equilibrium vacancies, eV": {"Ta-rich": {"r²SCAN": 1.99, "PBEsol": 2.14, "RPBE": 1.78, "optB86b-vdW": 1.9}, "Si-rich": {"r²SCAN": 2.68, "PBEsol": 3.02, "RPBE": 2.45, "optB86b-vdW": 2.58}}, "binding energy of the lowest pair, eV": {"r²SCAN": 0.43, "PBEsol": 0.24, "RPBE": 0.24, "optB86b-vdW": 0.23}, "activation energy at a fixed concentration of vacancies, eV": {"r²SCAN": 0.69, "PBEsol": 0.7, "RPBE": 0.64, "optB86b-vdW": 0.61}, "r²SCAN binding energy of a pair 5.45 Å apart, partly with the quicker settings, eV": -0.07, "the path's highest hop that moves the guest": {"in which": "the guest moves 2.26 Å", "its top over the lowest pair, eV": {"r²SCAN": 0.86, "PBEsol": 0.8, "RPBE": 0.76, "optB86b-vdW": 0.76}}, "directions": "That barrier is for travel along [0 0 1] or any equivalent. A vacancy that goes further than 5.5 Å from the guest wasn't tried, and might open more directions at that barrier.", "migration barrier in all three dimensions (an upper bound), eV": {"r²SCAN": 1.42, "PBEsol": 1.28, "RPBE": 1.23, "optB86b-vdW": 1.21}, "agreement": "r²SCAN, PBEsol, RPBE and optB86b-vdW put the migration barrier from 0.84 to 1.12 eV, a spread of 25% of r²SCAN's value."}, "rates": {"about": "Each is log₁₀ of a rate in s⁻¹, as ν exp(−E/kT) with that functional's energy. ν is 4.5 THz, the frequency in a sine-shaped well of the limiting hop's r²SCAN height, length and mass. That leaves out the entropy and the number of equivalent hops, which can add two or more decades, and an error of 0.1 eV is 0.75 decades at 400 °C.", "one pair's passages over the highest saddle": {"100 °C": {"r²SCAN": -2.5, "PBEsol": 0.0, "RPBE": 0.8, "optB86b-vdW": 1.3}, "400 °C": {"r²SCAN": 4.3, "PBEsol": 5.6, "RPBE": 6.1, "optB86b-vdW": 6.4}, "800 °C": {"r²SCAN": 7.4, "PBEsol": 8.3, "RPBE": 8.5, "optB86b-vdW": 8.7}}}, "the lowest form, in r²SCAN": {"form": "The guest lies off the sites, 1.31 Å from the nearest. Empty sites: Si (1.3 Å from the guest), Si (1.3 Å from the guest).", "guest's nearest atoms' distances, Å": {"Si": [2.5, 2.5, 2.5, 2.5], "Ta": [2.58, 2.58, 3.2, 3.2, 3.21, 3.21]}, "guest's Bader charge, e": -0.81, "guest's Bader volume, Å³": 18.7, "guest's moment, μB": 0.0, "relaxation volume, Å³": 0.3, "atoms around the guest (x y z from it, Å)": "Si -0.02 1.34 2.11; Si 0.02 -1.34 2.11; Si 1.15 -0.69 -2.11; Si -1.15 0.69 -2.11; Ta -1.29 2.23 0.00; Ta 1.29 -2.24 0.00; Ta 2.37 -0.03 2.16; Ta -2.37 0.03 2.16; Ta 1.16 2.07 -2.16; Ta -1.16 -2.07 -2.16"}, "the highest saddle, in r²SCAN": {"on a hop in which": "an atom of Si moves 2.46 Å", "that atom's nearest atoms' distances, Å": {"Rh": [2.38], "Ta": [2.46, 2.47], "Si": [2.49, 2.86, 2.91]}, "guest's nearest atoms' distances, Å": {"Si": [2.38, 2.51, 2.54, 2.69, 2.74], "Ta": [2.66, 2.71, 2.75, 2.83, 2.91]}, "guest's Bader charge, e": -1.04, "guest's Bader volume, Å³": 16.8, "guest's moment, μB": 0.0, "relaxation volume, Å³": 5.4, "atoms around the guest (x y z from it, Å)": "Si -1.60 -1.45 1.01; Si 0.00 -1.28 -2.15; Si -1.12 0.70 2.17; Ta 1.30 -0.67 2.22; Si 0.14 2.68 0.00; Ta 0.09 1.44 -2.30; Si 2.42 -1.28 -0.06; Ta -2.35 1.41 -0.03; Ta 0.13 -2.82 -0.10; Ta 2.53 1.44 -0.03; Si -2.22 -0.04 -2.17; Si 1.29 2.14 2.16; Si 2.50 0.01 -2.21"}, "path": {"about": "Energies here are r²SCAN's with the quicker settings, over form A, which is the lowest with the final ones. These hops can be repeated without end, and each round advances the guest by 2.19 Å along [0 0 1] on average.", "forms": {"A": {"energy, eV": 0.0, "form": "The guest lies off the sites, 1.31 Å from the nearest. Empty sites: Si (1.3 Å from the guest), Si (1.3 Å from the guest)."}, "B": {"energy, eV": 0.46, "form": "The guest is on a site of Si, 0.27 Å from its centre. Empty site: Si (2.4 Å from the guest)."}, "C": {"energy, eV": 0.38, "form": "The guest is on a site of Si, 0.16 Å from its centre. Empty site: Si (3.0 Å from the guest)."}, "D": {"energy, eV": 0.46, "form": "The guest is on a site of Si, 0.15 Å from its centre. Empty site: Si (2.4 Å from the guest)."}}, "hops": [{"from": "A", "to": "B", "in which": "the guest moves 1.05 Å", "top, eV": 0.46}, {"from": "B", "to": "C", "in which": "an atom of Si moves 2.46 Å", "top, eV": 1.1}, {"from": "C", "to": "D", "in which": "an atom of Si moves 2.48 Å", "top, eV": 0.78}, {"from": "D", "to": "D", "in which": "the guest moves 2.26 Å", "top, eV": 0.92}, {"from": "D", "to": "C", "in which": "an atom of Si moves 2.48 Å", "top, eV": 0.78}, {"from": "C", "to": "B", "in which": "an atom of Si moves 2.46 Å", "top, eV": 1.1}, {"from": "B", "to": "A", "in which": "the guest moves 1.05 Å", "top, eV": 0.46}]}, "run_times": ["r²SCAN relaxation of the perfect supercell, in our DFT code (162 atoms): 145 s on 16 vCPUs (AMD EPYC).", "r²SCAN single points at the full cutoff, on the fine mesh with a search for lower electronic states, and on the coarse mesh, in our DFT code, 8 runs (161 to 162 atoms): 434 to 868 s each on 32 vCPUs (AMD EPYC, AMD EPYC 9755).", "single points in PBEsol, RPBE, optB86b-vdW, in our DFT code, 4 runs (161 to 162 atoms): 148 to 2,062 s each on 8 vCPUs (AMD EPYC, Intel Xeon).", "relaxations of a reference crystal or molecule in each functional, in our DFT code, 8 runs (1 to 9 atoms): 5 to 46 s each on 8 vCPUs (AMD EPYC).", "a search for forms and paths with the learned potential PET-OMat-S 1.0, which only proposes structures (161 atoms): 718 s on 8 vCPUs (AMD EPYC).", "a stretch of the search for the lowest path, which is many r²SCAN relaxations and elastic bands, in our DFT code, 4 runs (161 atoms): 3 to 3,401 s each on 16 vCPUs (AMD EPYC, Intel Xeon).", "a search for single sites' forms with the learned potential PET-OMat-S 1.0, which only proposes structures, 2 runs (161 to 162 atoms): 88 to 224 s each on 4 vCPUs (AMD EPYC, Intel Xeon).", "r²SCAN relaxations of one site, in our DFT code, 2 runs (161 to 162 atoms): 358 to 410 s each on 8 vCPUs (AMD EPYC)."]}